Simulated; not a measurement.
{"formula": "BaGa(PO4)2", "space_group": "P-3", "property": "magnetocrystalline anisotropy and orbital moments", "method": {"name": "r²SCAN with spin–orbit coupling, by second variation with a local stand-in for r²SCAN's exchange–correlation kernel in the spins' response", "program": "dft", "known_error": "On 20 ferromagnetic metals in our tests, given their measured structures and orders, it had the measured easy direction for 15 and the anisotropy constant within a factor of two for 10, but another order can reverse its sign."}, "notes": ["These values belong to the calculated collinear order, which may well not be the real one, and another order would have others.", "The finest k-mesh has 2,304 points, with 96 empty bands and a smearing of 0.1 eV.", "An element's sites are numbered as they come in the structure.", "The remaining notes are on the crystal's structure and ground state.", "r²SCAN can give a metal moments that are too large, or that the real one lacks, and can choose the wrong order."], "caution": "The crystal's structure or ground state is in some doubt; see the notes after the results.", "values": {"anisotropy_constant_MJ_per_m3": null}, "structure": {"cell": {"a": 4.971, "c": 7.429}, "sites": [["Ba", "1a", 0, 0, 0], ["Ga", "1b", 0, 0, 0.5], ["P", "2d", "1/3", "2/3", 0.2809], ["O", "2d", "1/3", "2/3", 0.0733], ["O", "6g", 0.0808, 0.3425, 0.3403]], "relaxed_in": "r²SCAN", "starting_structure": "a calculated one from the Alexandria database"}, "ground_state": {"method": "r²SCAN", "program": "dft", "energy_above_hull_meV_per_atom": 84, "magnetic_order": "ferromagnetic"}, "notes_on_the_results": {"notes": ["None of the figures below is given as a value, since it is an oxide or a halide that comes out as a metal, which is often false and then spoils the anisotropy.", "Spin–orbit coupling is added to the collinear state by second variation. In r²SCAN the spin moments within atomic spheres are O1 0.17, O2 0.07 μB. The net spin moment gives μ₀M = 0.07 T.", "The easy axis comes out as c. Spins at right angles to it, along a, cost 0.0001 meV per magnetic atom more, so K = 0.0003 MJ/m³, to within about 0.0010 from the k-points and their smearing.", "Orbital moments within atomic spheres, in second variation, with the spins along c and then along a, and positive where parallel to the atom's spin: O1 0.006 and 0.000 μB.", "The remaining notes are on the crystal's structure and ground state.", "The ground state's Fermi level lies about 0.3 eV below a gap of about 5.9 eV, with 1 hole between them for every 12 atoms. The crystal's carriers and moments are those of holes in its anions' p bands. A functional without exact exchange spreads such holes too far, and so can a hybrid on the same symmetric structure. A real crystal would probably trap them, on single anions or in bonds between two, and not be a magnetic metal."]}, "run_times": {"this_property": ["r²SCAN single point with force-theorem magnetic anisotropy, 2 runs (12 atoms, 288 k-points, spin-polarised): 24 s and 67 s (2,304-point k-mesh for the non-self-consistent bands) on 16 vCPUs (AMD EPYC).", "pymatgen, Ewald sums of magnetic dipoles: 1 s on 4 vCPUs (AMD EPYC).", "Together these used 24 vCPU-minutes."]}}